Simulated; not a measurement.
{"formula": "LaBiO3", "space_group": "R3c", "property": "Seebeck coefficient against doping and temperature", "of": {"carriers": "holes"}, "method": {"name": "Boltzmann equation at a constant relaxation time, on HSE06's bands with spin–orbit coupling", "program": "The DFT code and BoltzTraP2 26.3.1", "known_error": "In our only tests with gaps over 1 eV in r²SCAN, on three oxides and TiCoSb, whose gaps reach 2.2 eV, it fell short of all 14 measured coefficients, typically by a third. Our tests had bands that were fitted to HSE06's levels at fewer k-points."}, "notes": ["Each mass is that of one parabolic band with as many holes and the same conductivity or Seebeck coefficient.", "The values without an axis are for grains of all orientations side by side.", "While one sign of carrier conducts, the coefficient depends on how the relaxation time changes with energy, and not on its length. The second set of values has scattering in proportion to the density of states, which in doped crystals missed measurements by more, nearly always falling short, and sometimes had the wrong sign.", "Doping only moves the Fermi level in the static crystal's bands, which is crude at 10²¹ per cm³. Phonon drag and polarons are left out, and whether the crystal can be so doped or so heated isn't calculated.", "The remaining notes are on the crystal's structure and ground state.", "With spin–orbit coupling a gap in r²SCAN is usually too narrow, so it needn't be nearer the real one than the gap without."], "caution": "Some of these results are doubtful; see the notes after them.", "structure": {"cell": {"a": 6.343, "c": 14.748}, "sites": [["La", "6a", 0, 0, 0], ["Bi", "6a", 0, 0, 0.2247], ["O", "18b", 0.0137, 0.27, 0.1279]], "relaxed_in": "r²SCAN", "starting_structure": "a calculated one from the Materials Project"}, "values": {"net_doping_per_cm3": [1e+18, 1e+19, 1e+20, 1e+21], "seebeck_coefficient_microvolt_per_K": {"300 K": [730, 532, 337, 166], "600 K": [820, 622, 424, 229], "900 K": [847, 648, 450, 251]}, "seebeck_coefficient_with_scattering_by_density_of_states_microvolt_per_K": {"300 K": [647, 449, 254, 83], "600 K": [757, 558, 361, 174], "900 K": [808, 610, 412, 218]}, "seebeck_coefficient_by_axis_microvolt_per_K": {"a": {"300 K": [730, 532, 337, 166], "600 K": [821, 622, 424, 230], "900 K": [848, 650, 452, 253]}, "c": {"300 K": [729, 531, 336, 167], "600 K": [819, 621, 423, 228], "900 K": [845, 646, 448, 249]}}, "conductivity_over_relaxation_time_1e18_per_ohm_m_s": {"300 K": [0.0061, 0.061, 0.6, 5.2], "600 K": [0.0041, 0.041, 0.41, 3.8], "900 K": [0.0031, 0.031, 0.31, 3.0]}, "conductivity_over_relaxation_time_by_axis_1e18_per_ohm_m_s": {"a": {"300 K": [0.0053, 0.053, 0.52, 4.5], "600 K": [0.0036, 0.035, 0.35, 3.3], "900 K": [0.0027, 0.027, 0.27, 2.6]}, "c": {"300 K": [0.0078, 0.078, 0.77, 6.6], "600 K": [0.0053, 0.053, 0.52, 4.9], "900 K": [0.004, 0.04, 0.39, 3.7]}}, "fermi_level_below_the_valence_band_top_eV": {"300 K": [-0.16, -0.1, -0.03, 0.04], "600 K": [-0.38, -0.26, -0.14, -0.01], "900 K": [-0.62, -0.44, -0.27, -0.08]}, "conductivity_mass_in_electron_masses": {"300 K": [4.6, 4.6, 4.7, 5.4], "600 K": [6.8, 6.8, 6.9, 7.4], "900 K": [9.0, 9.0, 9.1, 9.5]}, "seebeck_mass_in_electron_masses": {"300 K": [6.2, 6.2, 6.3, 7.1], "600 K": [6.3, 6.3, 6.3, 6.2], "900 K": [5.1, 5.1, 5.1, 4.9]}, "highest_power_factor_over_relaxation_time_1e10_W_per_m_K2_s": {"300 K": 14, "600 K": 20, "900 K": 19}, "doping_at_that_power_factor_per_cm3": {"300 K": 1e+21, "600 K": 1e+21, "900 K": 1e+21}, "seebeck_coefficient_at_that_power_factor_microvolt_per_K": {"300 K": 166, "600 K": 229, "900 K": 251}, "gap_of_these_bands_eV": 3.91}, "ground_state": {"method": "r²SCAN", "program": "dft", "energy_above_hull_meV_per_atom": 83, "magnetic_order": "none"}, "notes_on_the_results": {"notes": ["HSE06's levels were calculated at every k-point. A rough fit to them, from r²SCAN's bands, served only to choose the first of those k-points.", "The bands have a gap of 3.91 eV, against a gap of 3.24 eV in r²SCAN with spin–orbit coupling. HSE06 places f bands only roughly, so these results would be unreliable if the narrow f bands of La lay near a band edge, which this calculation doesn't tell.", "Within 0.3 eV of their top, the valence bands have maxima at a point near k = (0.06, 0, 1.22) (2 valleys, in one spin–orbit branch), at a point near k = (0, 0, 1.25) (2 valleys, in one spin–orbit branch), at the zone-boundary point k = (0, 0, 1.5) (one valley, in one spin–orbit branch, 0.03 eV lower) and at a point near k = (0.36, 0.38, 0.03) (2 valleys, in one spin–orbit branch, 0.09 eV lower). Here k is in the reciprocal axes of the conventional cell. Valleys with a barrier of under 15 meV between them count as one. Where the coupling parts the spins, a valley that is named for a point may lie beside it. Where two bands cross, the interpolation can make the crossing look like a valley.", "The sums count the calculated bands' states within 1.2 eV of the band edges, with BoltzTraP2's limit on the Fermi function's argument (fd._FD_XMAX) set to 60. For the second set, our script finds the mean squared velocity at each energy in bins of 0.005 meV, on up to eight randomly shifted k-meshes.", "BoltzTraP2 interpolated the bands from 254 k-points that symmetry leaves distinct, and misses further points near the edges by about 2 meV. As a check, the sums were repeated with those further points in the interpolation, with other random shifts. That changes the given tables of Seebeck coefficients and conductivities by 7% or less, with a coefficient's size taken as at least 86 μV/K and at most 500.", "The highest power factor is sought among the dopings of 10¹⁷ to 10²¹ per cm³ that give the coefficient the carriers' own sign, and leave the Fermi level within 0.5 eV of the gap. At 300, 600 and 900 K it is still rising at one of those limits.", "The remaining notes are on the crystal's structure and ground state.", "Without spin–orbit coupling, a wide gap in r²SCAN of an oxide of Bi is typically within about 10% of the measured edge of absorption."]}, "run_times": {"this_property": ["r²SCAN+SOC single point with band energies, 6 runs (10 atoms, 4×4×4 k-mesh): from 13 s (bands at 25 k-points) to 33 s (bands at 87 k-points) on 16 vCPUs (AMD EPYC), summing to 2.1 min.", "r²SCAN+SOC single point with band energies (10 atoms, 4×4×4 k-mesh, bands at 6 k-points): 30 s on 4 vCPUs (AMD EPYC).", "Gaussian-process model of a hybrid's correction to the bands, 4 runs: 2 to 3 s each on 4 vCPUs (AMD EPYC), summing to 9 s.", "HSE06+SOC single point with band energies, 6 runs (10 atoms, 3×3×3 k-mesh, light settings): from 83 s (bands at 3 k-points) to 29 min (bands at 148 k-points) on 16 vCPUs, summing to 55 min.", "BoltzTraP2, band interpolation and Boltzmann transport, 2 runs (10 atoms, 12 bands): 28 s (294 irreducible k-points) and 32 s (254 irreducible k-points) on 4 vCPUs (Intel Xeon).", "BoltzTraP2, band interpolation and search for valleys (10 atoms, 12 bands, 254 irreducible k-points): 5 s on 4 vCPUs (Intel Xeon).", "Together these used 15 vCPU-hours."]}}